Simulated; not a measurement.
{"formula": "Rh4Ge3Sb", "space_group": "Pm", "property": "plasma frequency and Fermi velocity", "method": {"name": "r²SCAN", "program": "The DFT code and BoltzTraP2 26.3.1", "known_error": "In our tests on 28 metals, its plasma frequencies missed the measured ones by 13% in the median and were mostly too high, most of all in the magnets Fe and FeSn, at 1.7 and 2.6 times the measured."}, "notes": ["BoltzTraP2 interpolated the bands from 1134 irreducible k-points. The sums over the Fermi surface are at 300 K, without spin–orbit coupling. The plasma frequency is Drude's, unscreened. All electrons are taken to have one mean free path λ, which isn't calculated. Correlations that make electrons heavier are left out."], "structure": {"cell": {"a": 5.671, "b": 3.524, "c": 6.433, "beta": 90.13}, "sites": [["Rh", "1a", 0, 0, 0], ["Rh", "1a", 0.4876, 0, 0.891], ["Rh", "1b", -0.0043, 0.5, 0.421], ["Rh", "1b", 0.4903, 0.5, 0.5028], ["Ge", "1a", 0.2875, 0, 0.2891], ["Ge", "1a", 0.8011, 0, 0.6318], ["Ge", "1b", 0.1829, 0.5, 0.7778], ["Sb", "1b", 0.68, 0.5, 0.1292]], "relaxed_in": "r²SCAN", "starting_structure": "a calculated one from the Open Quantum Materials Database"}, "values": {"plasma_frequency_eV": 3.59, "rms_fermi_velocity_1e5_m_per_s": 5.0, "resistivity_times_mean_free_path_1e-16_ohm_m2": 21.2, "lowest_plasma_frequency_eV": 1.81, "highest_plasma_frequency_eV": 5.27, "resistivity_times_mean_free_path_along_best_axis_1e-16_ohm_m2": 10.9, "resistivity_times_mean_free_path_along_worst_axis_1e-16_ohm_m2": 66.5}, "ground_state": {"method": "r²SCAN", "program": "dft", "energy_above_hull_meV_per_atom": 22, "magnetic_order": "none"}, "notes_on_the_results": {"notes": ["The plasma frequency is 5.27 eV along b, 2.75 at 3° from c and 1.81 at 3° from the normal to the bc plane, with a root mean square of 3.59. On their own k-mesh, these sums have 0.32 states per eV and atom at the Fermi level.", "The resistivity times λ is 10.9 × 10⁻¹⁶ Ω m² along b, 29.0 at 3° from c and 66.5 at 3° from the normal to the bc plane, with a harmonic mean of 21.2.", "The remaining notes are on the crystal's structure and ground state.", "The crystal lies 22 meV per atom above another structure of this formula, one from our own calculations in space group Pmc2_1."]}, "run_times": {"this_property": ["r²SCAN single point with band energies, 5 runs (8 atoms, 320 k-points): from 15 s (bands at 320 k-points) to 32 s (bands at 1,134 k-points) on 16 vCPUs (AMD EPYC), summing to 1.8 min.", "BoltzTraP2, band interpolation and Boltzmann transport, 3 runs (8 atoms, 4 bands): from 2 s (155 irreducible k-points) to 6 s (1,134 irreducible k-points) on 4 vCPUs (AMD EPYC), summing to 11 s.", "Together these used 29 vCPU-minutes."]}}